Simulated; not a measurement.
{"formula": "BeInF3", "space_group": "Pnma", "property": "refractive index and optical absorption", "method": {"name": "r²SCAN by independent particles, moved to HSE06's gap, without excitons, local fields, phonons or spin–orbit coupling", "program": "dft", "known_error": "In our tests on 54 crystals with direct gaps over 1.2 eV, it missed the refractive index measured below the gap by 3% on average, while Abbe numbers were about a quarter too high, and absorption near the edge was often only half the measured."}, "notes": ["The onsets share the error of HSE06's gap. In our tests on 31 oxides and halides of Zn, Cd, Ga, In, Ge, Sn or Sb, HSE06's gap was nearly always narrower than the measured one, by 0.55 eV on average.", "The remaining notes are on the crystal's structure and ground state.", "The gap of a halide in r²SCAN is typically 25 to 35% too narrow, by our tests."], "values": {"refractive_index_at_long_wavelengths": 1.86, "electronic_permittivity": 3.47, "refractive_index_at_589_nm": 1.97, "refractive_index_at_589_nm_by_polarisation": {"along a": 1.99, "along b": 1.76, "along c": 2.14}, "birefringence_at_long_wavelengths": 0.256, "birefringence_at_589_nm": 0.381, "abbe_number": 9.6, "onset_of_direct_absorption_at_1_per_μm_eV": 3.36, "onset_above_band_gap_eV": 0.3, "onset_of_direct_absorption_at_10_per_μm_eV": 3.48, "direct_absorption_at_589_nm_per_μm": 0, "efficiency_of_an_ideal_solar_cell_0.5_μm_thick_by_direct_absorption_percent": 1.8}, "structure": {"cell": {"a": 4.67, "b": 11.268, "c": 5.527}, "sites": [["Be", "4c", 0.0487, 0.25, 0.4164], ["In", "4a", 0, 0, 0], ["F", "4c", 0.3782, 0.25, 0.3358], ["F", "8d", 0.0123, 0.634, 0.4553]], "relaxed_in": "r²SCAN", "starting_structure": "a calculated one from the Alexandria database"}, "ground_state": {"method": "r²SCAN", "program": "dft", "energy_above_hull_meV_per_atom": 72, "magnetic_order": "none"}, "notes_on_the_results": {"notes": ["Every transition is moved up by 0.48 eV, which makes the least direct gap 3.13 eV, as in HSE06. The band gap in HSE06 is 3.05 eV, and without phonons nothing is absorbed between the two.", "The transition across r²SCAN's least direct gap, at Γ, is forbidden or nearly so: its Kane energy 2|p|²/m is under 0.01 eV. The first transition at that point whose mean Kane energy is 1 eV or more lies 0.22 eV higher.", "Some polarisation reaches 1 per μm at 3.34 eV, and at 4.15 eV all of them do, a spread of 0.81 eV. By axis, it is first reached at 3.72 eV along a, 4.15 eV along b and 3.34 eV along c.", "Up to 10 eV, the mean ε₂, smoothed by 0.1 eV, has peaks of 7.7 at 4.1 eV, 2.4 at 5.5 eV and 3.9 at 6.8 eV.", "Sunlight (AM1.5G) offers 1.6 mA/cm² above the band gap of 3.05 eV, of which a film 500 nm thick on a mirror, with no reflection at its front, absorbs 0.7 by direct transitions. With only the radiative loss of a perfect absorber with that gap, a film's efficiency would be 1.8%."]}, "run_times": {"this_property": ["HSE06 single point with band energies (20 atoms, 40 k-points, bands at 3 k-points): 34 s on 16 vCPUs (Intel Xeon).", "r²SCAN single point with independent-particle optics (20 atoms, 60 k-points, 30-point k-mesh for the optics, 134 bands, k·p interpolation between the k-points): 79 s on 4 vCPUs (Intel Xeon).", "r²SCAN single point with independent-particle optics (20 atoms, 60 k-points, 1 k-point for the optics, 33 empty bands): 25 s on 4 vCPUs (Intel Xeon).", "Together these used 16 vCPU-minutes."]}}